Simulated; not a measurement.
{"formula": "ScIrGa2", "space_group": "Cmcm", "property": "electric field gradients and quadrupole couplings", "method": {"name": "r²SCAN", "program": "dft", "known_error": "These runs use's own PAW data, which differ from the ground state's."}, "notes": ["The gradients are for atoms at rest. Vzz is the tensor's principal value of largest size. A coupling is the size of eQVzz/h, for the isotope's tabulated quadrupole moment Q (Stone, IAEA, INDC(NDS)-0833, 2021).", "Spin–orbit coupling is left out, which can move the gradients at and beside Ir. In our tests it moved some heavy elements' by next to nothing, and Bi's in Bi₂Se₃ by over half."], "caution": "Some of these results are doubtful; see the notes after them.", "values": {"sites": {"Sc": {"Vzz_1e21_V_per_m2": -4.39, "asymmetry": 0.74, "isotope": "45Sc", "quadrupole_coupling_size_MHz": 23.3, "highest_NQR_line_MHz": 4.71}, "Ir": {"Vzz_1e21_V_per_m2": 12.7, "asymmetry": 0.37, "Vzz_axis": "along c", "isotope": "191Ir", "quadrupole_coupling_size_MHz": 251, "highest_NQR_line_MHz": 128}, "Ga": {"Vzz_1e21_V_per_m2": 4.99, "asymmetry": 0.09, "isotope": "69Ga", "quadrupole_coupling_size_MHz": 20.6, "highest_NQR_line_MHz": 10.3}}}, "structure": {"cell": {"a": 4.201, "b": 9.621, "c": 6.615}, "sites": [["Sc", "4c", 0, 0.0826, 0.25], ["Ir", "4c", 0, 0.7969, 0.25], ["Ga", "8f", 0, 0.3667, 0.0506]], "relaxed_in": "r²SCAN", "starting_structure": "a calculated one from the Open Quantum Materials Database"}, "ground_state": {"method": "r²SCAN", "program": "dft", "energy_above_hull_meV_per_atom": 27, "magnetic_order": "none"}, "notes_on_the_results": {"notes": ["By Löwdin's projections in the DFT code, Ir's d orbitals hold 8.14 electrons, and dxy + dx²−y² − (dxz + dyz)/2 − dz² is +0.02, with z along the axis of Vzz. These counts move charge from anions to cations, so they compare only between sites with like neighbours, and to about 0.03 electron. A positive imbalance makes Vzz more positive, but uneven p orbitals, which aren't counted, often outweigh it.", "The gradient at Ir is less sure than the known error says.", "At Sc and Ga, a coarser mesh of k-points may change the gradient by up to a quarter, or by 0.04 × 10²¹ V/m² where it is small."]}, "run_times": {"this_property": ["r²SCAN single point with electric field gradients (8 atoms, 3,240 k-points): 2.5 min on 4 vCPUs (Intel Xeon).", "r²SCAN single point with electric field gradients on a coarser k-mesh as a check (8 atoms, 1,350 k-points): 38 s on 4 vCPUs (Intel Xeon).", "r²SCAN single point (8 atoms, 750 k-points): 35 s on 4 vCPUs (AMD EPYC).", "Together these used 15 vCPU-minutes."]}}